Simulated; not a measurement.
{"formula": "SrEuCl4", "space_group": "P4/mmm", "property": "magnetic ground state among collinear orders", "method": {"name": "r²SCAN+rVV10", "program": "dft", "known_error": "On compounds whose moments are Eu's in our tests, it told rightly whether a magnet has a net moment or is an antiferromagnet in 40 of 65, gave a net moment to 25 of the 51 antiferromagnets, and gave moments to all 6 that have no magnetic order. Its competing phases and elements may have used any of our builds. Put on one zero, their energies agreed within 0.13 meV per atom in nine of ten, but about one magnetic run in fifty ended in another state."}, "notes": ["The moments are spins alone, and a site's is that within a sphere whose radius is about 0.4 of its atom's shortest bond.", "r²SCAN can make the volume of a compound of divalent Eu 5% too small.", "r²SCAN puts europium's filled 4f states too high, so the real gap may be much wider than r²SCAN's."], "caution": "Some of these results are doubtful; see the notes after them.", "structure": {"cell": {"a": 4.895, "c": 6.926}, "sites": [["Sr", "1a", 0, 0, 0], ["Eu", "1d", 0.5, 0.5, 0.5], ["Cl", "4i", 0, 0.5, 0.2514]], "relaxed_in": "r²SCAN+rVV10", "starting_structure": "a calculated one from the Open Quantum Materials Database"}, "values": {"magnetic_order": "ferromagnetic", "kind_of_order_is_decided_in_this_method": false, "net_moment_μB_per_formula_unit": 7.0, "magnetisation_T": 0.49, "site_moments_μB": {"Eu": 6.9}, "list_of_orders": [{"order": "parallel spins", "energy_meV_per_magnetic_atom": 0}, {"order": "spins opposed in none of the Eu–Eu pairs at 4.90 Å and 1/3 at 6.92 Å", "energy_meV_per_magnetic_atom": 0.1}, {"order": "spins opposed in half of the Eu–Eu pairs at 4.90 Å and 2/3 at 6.92 Å", "energy_meV_per_magnetic_atom": 0.6}, {"order": "spins opposed in half of the Eu–Eu pairs at 4.90 Å and all at 6.92 Å", "energy_meV_per_magnetic_atom": 0.7}, {"order": "spins opposed in all of the Eu–Eu pairs at 4.90 Å and none at 6.92 Å", "energy_meV_per_magnetic_atom": 1.2}]}, "ground_state": {"method": "r²SCAN+rVV10", "program": "dft", "energy_above_hull_meV_per_atom": 17}, "notes_on_the_results": {"notes": ["By their coarse meshes of k-points, the list's energies can be several meV off.", "The magnetic order is undecided, since the lowest states are too close to rank with confidence. One of them has opposed spins and no net moment, and the values are for another.", "This is the lowest state found from seven collinear starts. The list's distances and energies, per Eu, are from rougher runs with fewer k-points, on the structure relaxed from parallel spins. With the full k-points, and relaxed only where that promised a gain, the best other state lies 0.1 meV per Eu higher. The gap depends on the order: in r²SCAN+rVV10 and on the same k-points, another state, with opposed spins and no net moment, has a gap that is 0.12 eV wider. In the rougher runs, an opposed order at +0.7 meV per Eu has a gap in r²SCAN+rVV10 that is 0.20 eV wider than parallel spins'. The list leaves out further states, from +1.2 up."]}}